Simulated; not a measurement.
{"formula": "PbAc3Ga5O14", "space_group": "P321", "property": "relaxed structure and formation energy", "method": {"name": "r²SCAN", "program": "our DFT code", "known_error": "On oxides and halides in our tests, it missed measured formation enthalpies by 0.07 eV per atom and volumes by 1% on average."}, "notes": ["A learned potential took the relaxation's first steps, and DFT finished it. No distortion of lower symmetry was looked for, except any that an order of spins or orbitals brings, so the crystal may be unstable against one.", "The values with spin–orbit coupling rest on a further run, with no atom moved. All the others leave it out. In our tests on six compounds, our DFT code and VASP differed by 0.01 eV per atom on average in the coupling's effect on the formation energy.", "The hull is built from a list of measured and predicted phases of these elements, in the same method. Most of those were relaxed by a learned potential and then loosely by DFT, which in a few left the potential's cell as it was.", "Without spin–orbit coupling, which lowers free atoms of Tl, Pb, Bi and Po, the cohesive energy is too high.", "A label such as Ga1 counts that element's sites, in the structure's order.", "The formation energy is relative to fcc Pb, α-Ga, fcc Ac and O₂ molecules.", "Our list of phases has no other structure of this formula, so none was compared.", "Actinium has no stable isotope, so this crystal is radioactive.", "The gap in r²SCAN is typically 20 to 30% too narrow, by our tests."], "structure": {"cell": {"a": 8.468, "c": 5.27}, "sites": [["Pb", "1a", 0, 0, 0], ["Ga", "2d", "1/3", "2/3", 0.4742], ["Ga", "3f", 0.7513, 0, 0.5], ["Ac", "3e", 0.4309, 0, 0], ["O", "2d", "1/3", "2/3", 0.8173], ["O", "6g", 0.0922, 0.2341, 0.7528], ["O", "6g", 0.1531, 0.6938, 0.3146]], "relaxed_in": "r²SCAN", "before_relaxation": {"source": "a guess, made by putting other elements into another crystal's structure, and relaxing or resizing it with learned potentials", "space_group": "P321", "cell": {"a": 8.449, "c": 5.258}, "sites": [["Pb", "1a", 0, 0, 0], ["Ga", "2d", "1/3", "2/3", 0.4753], ["Ga", "3f", 0.7511, 0, 0.5], ["Ac", "3e", 0.43, 0, 0], ["O", "2d", "1/3", "2/3", 0.8194], ["O", "6g", 0.0932, 0.2386, 0.7521], ["O", "6g", 0.1535, 0.694, 0.3124]]}}, "values": {"formation_energy_eV_per_atom": -2.538, "energy_above_hull_meV_per_atom": 0, "cohesive_energy_eV_per_atom": 5.47, "band_gap_eV": 3.04, "gap_is_direct": false, "least_direct_gap_eV": 3.13, "density_g_per_cm3": 7.41, "volume_Å3_per_atom": 14.23, "magnetic_order": "none", "formation_energy_with_spin_orbit_eV_per_atom": -2.525, "band_gap_with_spin_orbit_eV": 3.02, "least_direct_gap_with_spin_orbit_eV": 3.08, "dimensions_of_bonding": 3, "is_polar": false, "nearest_neighbours_Å": {"Ga–O": 1.81, "Pb–O": 2.17, "Ac–O": 2.53}, "neighbours": {"Pb": "6 O at 2.17 Å [PbO₆ octahedron, angles 85 to 101°]", "Ga1 and Ga2": "4 O at 1.81 to 1.87 Å [GaO₄ tetrahedron, angles 101 to 134°]", "Ac": "8 O at 2.53 to 2.98 Å", "O1": "1 Ga at 1.81 Å and 3 Ac at 2.69 Å", "O2": "1 Ga at 1.84 Å, 1 Pb at 2.17 Å (Ga–O–Pb 115°) and 1 Ac at 2.53 Å", "O3": "2 Ga at 1.85 and 1.87 Å (121° apart) and 2 Ac at 2.55 and 2.98 Å"}, "shortest_distances_of_other_pairs_Å": {"Ga–Ga": 3.24, "Pb–Ga": 3.37, "Ga–Ac": 3.54, "Pb–Ac": 3.65}, "lowest_mixture_of_other_formulas": [{"formula": "AcGaO3", "space_group": "Pm-3m", "share_of_atoms": 0.435, "formation_energy_eV_per_atom": -2.963, "structure_is_from": "the Materials Project"}, {"formula": "Ga2O3", "space_group": "C2/m", "share_of_atoms": 0.326, "formation_energy_eV_per_atom": -2.087, "structure_is_from": "the Materials Project"}, {"formula": "Pb2Ac2O7", "space_group": "Fd-3m", "share_of_atoms": 0.239, "formation_energy_eV_per_atom": -2.308, "structure_is_by_analogy": true}], "energy_above_that_mixture_meV_per_atom": -17}, "notes_on_the_results": {"notes": ["Through its 6 O, Pb shares edges with 3 Ac, and corners with 6 Ga. Through its 4 O, Ga1 shares edges with 3 Ac, and corners with 3 Ga (Ga–O–Ga 121°) and 3 Ac. Through its 4 O, Ga2 shares corners with 2 Pb, 2 Ga (Ga–O–Ga 121°) and 6 Ac. Through its 8 O, Ac shares edges with 1 Pb, 2 Ga and 4 Ac, and corners with 8 Ga.", "The relaxed crystal is itself among the listed phases, one built by analogy with a form of La₃Ga₅SnO₁₄.", "No moments survive from a start with parallel spins.", "The band gap is indirect, from a point near k = (0, 0, 0.33) to Γ. The least direct gap lies at Γ. Here k is in the reciprocal axes of the conventional cell."]}, "run_times": {"relaxation_and_ground_state": ["The learned potential PET-MAD, first guess at the structure, which DFT may not use (23 atoms): 8 s on 4 vCPUs (AMD EPYC).", "Our DFT code, r²SCAN single point, 3 runs (23 atoms): from 51 s (36 k-points) to 2.1 min (36 k-points, spin-polarised) on 4 vCPUs (Intel Xeon), summing to 4.8 min.", "Our DFT code, r²SCAN relaxation (23 atoms, 36 k-points, 7 steps): 1.9 min on 16 vCPUs (Intel Xeon).", "Our DFT code, r²SCAN single point with band energies (23 atoms, 36 k-points, bands at 57 k-points): 18 s on 16 vCPUs (AMD EPYC).", "Our DFT code, r²SCAN single point with band energies (23 atoms, 36 k-points, bands at 13 k-points): 76 s on 4 vCPUs (Intel Xeon).", "Our DFT code, r²SCAN+SOC single point with band energies (23 atoms, 36 k-points, bands at 10 k-points): 3.5 min on 16 vCPUs (Intel Xeon).", "Together these used 1.9 vCPU-hours."]}}